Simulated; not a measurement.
{"material": "amorphous La₅₀Al₄₀Hf₁₀ oxynitride with 31% N", "nominal_atomic_percent": {"Al": 17.08, "Hf": 4.27, "La": 21.35, "N": 17.76, "O": 39.54}, "how_its_cells_were_made": "The learned potential PET-MAD-S 1.6 cooled 6 melts of about 100 atoms (starting temperature 3800 to 4300 K) at 85 to 94 K/ps, with its pressure corrected to DFT's, to 45% of their starting temperature, and then to 300 K in a few ps. VASP, in r²SCAN+rVV10 without spin, then relaxed each glass's atoms and volume at 0 K. Springs kept the hot anions from pairing. So fast a quench leaves more disorder than a real glass has, and the composition may really crystallise or unmix.", "cell": "Number 4 of 6. One cell's values scatter about the glass's.", "atoms_in_the_cell": {"Al": 17, "Hf": 4, "La": 21, "N": 18, "O": 38}, "structure": {"method": "A learned potential's quench, last relaxed in r²SCAN+rVV10 by our DFT code.", "cubic_cell_side_angstrom": 11.213, "positions_angstrom": {"Al": [[1.61, 4.39, 10.4], [9.03, 0.64, 5.77], [9.79, 4.84, 9.28], [7.19, 2.46, 10.53], [11.11, 2.8, 0.33], [10.09, 2.92, 3.74], [2.66, 3.16, 7.69], [2.3, 7.47, 10.79], [4.72, 9.37, 9.72], [10.71, 3.1, 6.73], [8.06, 2.94, 7.86], [8.92, 8.95, 5.11], [2.17, 1.97, 1.98], [5.76, 4.73, 6.71], [0.45, 11.11, 0.62], [6.45, 10.7, 11.12], [7.2, 2.77, 4.74]], "Hf": [[4.44, 6.36, 0.92], [5.34, 3.07, 1.73], [3.53, 1.39, 10.83], [3.09, 9.63, 6.2]], "La": [[10.51, 7.97, 10.96], [5.25, 0.32, 3.84], [8.13, 5.72, 5.03], [3.24, 9.73, 1.54], [8.66, 11.12, 8.88], [8.61, 4.92, 1.3], [0.96, 0.65, 8.68], [1.21, 5.09, 2.03], [3.9, 6.85, 4.31], [0.59, 5.85, 5.82], [4.99, 1.16, 7.46], [4.77, 4.32, 9.51], [7.19, 6.96, 9.75], [7.27, 8.22, 2.44], [8.86, 0.39, 2.0], [11.11, 8.71, 7.42], [6.34, 8.83, 6.93], [3.75, 3.56, 4.67], [3.28, 6.79, 7.94], [1.36, 0.78, 4.75], [0.08, 8.33, 3.1]], "N": [[4.11, 7.93, 10.65], [5.28, 2.52, 10.79], [8.88, 10.13, 6.53], [9.52, 1.79, 7.22], [4.42, 3.47, 7.14], [3.06, 1.73, 8.85], [10.17, 7.59, 5.29], [1.55, 8.3, 1.05], [5.73, 2.59, 3.67], [3.92, 1.44, 1.83], [7.3, 3.72, 6.36], [10.98, 4.43, 10.67], [2.68, 5.66, 0.03], [5.78, 6.08, 8.03], [1.35, 10.64, 6.73], [8.21, 3.81, 9.57], [6.63, 9.55, 9.57], [1.81, 2.8, 0.33]], "O": [[2.29, 4.49, 8.78], [4.79, 7.83, 2.29], [6.97, 1.68, 8.6], [6.0, 5.51, 0.12], [7.7, 0.72, 10.96], [10.73, 3.85, 5.07], [2.88, 9.83, 4.13], [1.3, 7.55, 9.33], [10.59, 9.94, 9.34], [7.52, 6.03, 2.91], [10.52, 6.46, 1.98], [6.64, 10.47, 1.67], [10.48, 3.13, 2.01], [5.13, 10.49, 5.96], [1.75, 2.95, 3.39], [10.37, 10.01, 1.13], [4.2, 4.76, 2.29], [10.43, 4.57, 7.64], [2.78, 5.4, 6.01], [9.04, 9.64, 3.46], [9.44, 6.63, 9.22], [3.95, 9.56, 8.17], [5.55, 5.4, 5.08], [4.41, 7.96, 6.13], [7.34, 8.08, 4.97], [8.46, 3.53, 3.73], [7.49, 1.02, 4.96], [1.18, 0.44, 2.19], [3.56, 1.31, 5.27], [7.35, 2.93, 1.12], [4.66, 10.81, 10.83], [10.11, 1.2, 4.31], [1.59, 6.51, 3.74], [8.3, 7.45, 0.54], [1.93, 11.07, 10.87], [1.21, 2.58, 6.84], [1.89, 7.97, 6.44], [10.6, 1.18, 11.15]]}}, "density": {"method": "The volume that VASP's r²SCAN+rVV10 gave after the learned potential's quench.", "known_error": "It was 4% from the measured density (root mean square) in 45 oxide glasses and dense films.", "g_per_cm3": 5.83}, "thermal_conductivity": {"method": "Calculated by the harmonic theory of Allen and Feldman, in r²SCAN+rVV10 without spin, by our plane-wave PAW DFT code. That relaxed the cell's atoms again at its volume, to 0.003 eV/Å, and found its force constants by perturbation theory, at 500 eV and Γ. They were interpolated to 4×4×4 wavevectors, with the long-ranged forces of the Born charges. A mode's diffusivity sums its couplings to the others by the heat flux, and we gave that sum's delta function a Gaussian's standard deviation of 1.1 meV, which is four spacings of the lower half of the modes. The modes have Bose–Einstein statistics, and the structure is frozen at every temperature. Anharmonicity, the long free paths of sound waves, any electrons' heat and a film's interfaces are left out.", "known_error": "It usually reads low, and it failed its check on films. For about 55 bulk oxide glasses at room temperature, it gave a median 0.8 of the measured value, and 0.65 to 1.1 for eight in ten. About a quarter of those were measured as diffusivities, which we multiplied by our own heat capacities. For 19 oxide and nitride films the median was 0.8 too, but that range was 0.5 to 1.6, and it predicted the changes between one laboratory's films no better than assuming none. In–Zn and In–Ga–Zn oxides read 0.45 to 0.75, and no oxide of Hf or Zr could be checked. Other temperatures are nearly unchecked, and the cold values can be much lower still, as Si₃N₄'s was at 100 K.", "at_300_k_w_per_m_k": 0.778, "along_x_y_and_z_at_300_k_w_per_m_k": [0.743, 0.75, 0.842], "by_temperature_w_per_m_k": {"100 K": 0.375, "150 K": 0.529, "200 K": 0.642, "250 K": 0.722, "300 K": 0.778, "400 K": 0.848, "500 K": 0.886, "600 K": 0.909}}, "dielectric_response": {"method": "Perturbation theory in r²SCAN+rVV10 by our DFT code, on a shifted 2×2×2 mesh, with the ions' part from the harmonic modes at Γ. One soft mode can dominate that part in a cell.", "known_error": "These weren't themselves checked against measurements. In 356 oxide cells both constants were a median 2% above those of a method in VASP, whose static constant erred by about 25% against measured oxides. That one was 1.6 to 1.8 times too high for five of nine films with much La or Zr, and only 0.4 to 0.6 of the four highest measured constants, those of Nb₂O₅, SrTa₂O₆, LaLuO₃ and a bismuth borate.", "electronic_dielectric_constant": 4.66, "static_dielectric_constant": 20.6, "mean_born_charges_e": {"Al": 2.58, "Hf": 4.44, "La": 4.08, "N": -2.92, "O": -2.5}}, "run_times": ["r²SCAN+rVV10 relaxation, perturbation theory with a field and Allen–Feldman sums in our DFT code (98 atoms): 550 s on 16 vCPUs (AMD EPYC)."]}